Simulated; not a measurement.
{"formula": "Ca5(PO4)3F", "space_group": "P6_3/m", "property": "relaxed structure and ground state", "method": {"name": "rVV10", "program": "VASP 6.6.1", "in_general": "The crystal is relaxed with density functional theory in VASP, a plane-wave PAW code, using rVV10, a nonlocal van der Waals functional, with spin. DFT starts from a learned potential's guess (PET-MAD or PET-OMat) where that lies near the starting structure, and from the starting structure too where the guess goes far. A few collinear magnetic orders are tried wherever a moment survives, and the relaxation keeps the starting symmetry unless such an order lowers it. All this is at 0 K, for perfectly ordered crystals, without zero-point energy, spin–orbit coupling or a Hubbard U. VASP gives the energies, forces and stresses, and our own optimiser moves the atoms and the cell, with the stress corrected for the finite cutoff."}, "values": {"volume_Å3_per_atom": 12.65, "density_g_per_cm3": 3.15, "formation_energy_eV_per_atom": -3.145, "band_gap_eV": 5.33, "least_direct_gap_eV": 5.38, "magnetic_order": "none"}, "structure": {"cell": {"a": 9.431, "c": 6.895}, "sites": [["Ca", "4f", "1/3", "2/3", 0.001], ["Ca", "6h", 0.0049, 0.247, 0.25], ["P", "6h", 0.3978, 0.3688, 0.25], ["O", "6h", 0.1597, 0.6747, 0.25], ["O", "6h", 0.5324, 0.1219, 0.25], ["O", "12i", 0.0855, 0.3407, 0.5684], ["F", "2a", 0, 0, 0.25]], "relaxed_in": "rVV10", "starting_structure": "a measured one from the Crystallography Open Database", "before_relaxation": {"space_group": "P6_3/m", "cell": {"a": 9.372, "c": 6.883}, "sites": [["Ca", "4f", "1/3", "2/3", 0.0011], ["Ca", "6h", 0.0071, 0.249, 0.25], ["P", "6h", 0.3984, 0.369, 0.25], ["O", "6h", 0.1575, 0.6731, 0.25], ["O", "6h", 0.5335, 0.1211, 0.25], ["O", "12i", 0.084, 0.3411, 0.5708], ["F", "2a", 0, 0, 0.25]]}}, "measured": ["Measured at an unlisted temperature: a = 9.372 Å and c = 6.883 Å (source paper unknown; COD 2104755). The relaxed volume is 1.4% larger. In the measured cell, the relaxed fractional coordinates put every atom within 0.03 Å of its measured place."], "notes_on_the_results": {"notes": ["Relaxed Ca₅(PO₄)₃F: space group P6_3/m, 42 atoms in the primitive cell, 12.65 Å³ per atom, 3.15 g/cm³", "Neighbours: Ca1 has 9 O (3 at 2.40, 3 at 2.46 and 3 at 2.82 Å). Ca2 has 1 F at 2.31 Å and 6 O at 2.35 to 2.72 Å [distorted CaFO₆ pentagonal bipyramid]. P has 4 O (1 at 1.55, 2 at 1.56 and 1 at 1.57 Å). O1 and O3 have 1 P at 1.55 to 1.56 Å and 3 Ca (2 at 2.35 to 2.48 and 1 at 2.72 to 2.82 Å). O2 has 1 P at 1.57 Å and 3 Ca (1 at 2.38 and 2 at 2.46 Å). F has 3 Ca at 2.31 Å. The shortest Ca–Ca distance is 3.43 Å.", "Formation energy: −3.145 eV per atom, from fcc Ca (space group Fm-3m), black P (space group Cmce; measured enthalpies start from red P or else from white P, which lies higher), O₂ molecules and F₂ molecules.", "Magnetism: no moments survive from a start with parallel spins.", "Band gap (rVV10): 5.33 eV, indirect, from a point near k = (0.2, 0.09, 0) to Γ. At their nearest, the two edges' k-points lie 0.20 Å⁻¹ apart. The least direct gap is 5.38 eV, at Γ. Here k is in the reciprocal axes of the conventional cell."]}, "run_times": {"this_calculation": ["The learned potential PET-MAD, first guess at the structure, which DFT may not use (42 atoms): 18 s on 4 vCPUs (Intel Xeon).", "VASP, rVV10 single point, 2 runs (42 atoms): 3.0 min (12 k-points, spin-polarised, light settings) and 4.4 min (80 k-points) on 32 vCPUs (Intel Xeon).", "The learned potential PET-OMat, finite-difference Hessian to precondition DFT's relaxation (42 atoms): 11 s on 4 vCPUs (Intel Xeon).", "VASP, rVV10 relaxation (42 atoms, 12 k-points, 4 steps): 6.8 min on 32 vCPUs (Intel Xeon).", "VASP, rVV10 single point with band energies (42 atoms, 36 k-points, bands at 80 k-points): 14 min on 32 vCPUs (AMD EPYC).", "Together these used 15 vCPU-hours."]}}